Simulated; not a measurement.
{"step": "(CH3)3CNH2* → CH3C(CH2)(CH3)NH2* + H*", "covered_by": "(EtCp)*, 3 in the cell, or 1.9 a nm²", "abbreviations": {"EtCp": "ethylcyclopentadienyl, C7H9"}, "face": "Ir(111)", "about": "Part of a network of reactions for the thermal atomic layer deposition of Ir on itself. The slab was cut from the crystal at rev-vdW-DF2's lattice (a = 3.859 Å), and is 11.1 Å thick, with its lowest 67% of atoms held. In rev-vdW-DF2's tests of this slab with Cl, CO and an adatom, a finer k-mesh than the energies' moved an energy of adsorption by up to 0.02 eV (1.0%), a wider cell (where the site was the same) by 0.05 eV (2.3%), and more held layers by 0.06 eV (2.9%), where the percentages are of those energies' mean size.", "method": "Plane-wave PAW DFT in our DFT code. rev-vdW-DF2 made the structures and vibrations, from starts that learned potentials proposed, and r²SCAN+rVV10, optB88-vdW and RPBE are single points on those structures. optB88-vdW is close kin to rev-vdW-DF2, so their agreement shows little. RPBE has no dispersion, so it binds large fragments too weakly, to the slab and to each other. A star marks what is adsorbed. Energies are electronic, with no zero-point energy unless they say so. PET-MAD ran with D3 dispersion. The slab is Ir150, with its lowest 100 atoms held, in a cell of 1.61 nm² by 30 Å, with a dipole correction. Its k-mesh is 2×2 shifted for structures and 3×3 shifted for energies, which are extrapolated from a Gaussian smearing of 0.2 eV. Each energy had a search for lower electronic states. rev-vdW-DF2's also tested for a magnet, and the other methods have spin only where it found one. In a bond or a structure the slab's atoms are marked (s) and the layer's (l), and z is from the slab's highest atom under the layer alone. Atoms count as bonded within 1.22 times the sum of their covalent radii plus 0.1 Å, and hollows of different stacking aren't told apart. Wavenumbers are with the slab held still, so by the reduced mass the stretch of a bond to one of its atoms is too low, by up to about half where that atom is much the lighter. The layer is held still too, so the stretch of a heavy atom's bond to one of its light atoms can be several times too low. The layer's copies are spectators, and whatever the equation names is added to them. Every structure has that same count, which stay whole on the slab but are arranged anew, and its energy is taken against the layer alone, as its own search arranged it, which needn't be the lowest way. What is added can squeeze the spectators into the rest of a small cell, which can cost more than on a wide face at this coverage. Only a metal atom that is added, bare or in a complex, may bond to spectators, and not if one of its ligands is their like. Any other bond to one counts as another species, and so as another step. Whether such a layer would form, or last at a process's temperature, isn't tested here. Each reactant and product is at its lowest found, in a cell of its own with the whole layer.", "the_layer_alone_in_rev-vdW-DF2": {"copies_by_their_bonds": {"C to 1 Ir (×5)": 3}}, "search": "The learned potential PET-MAD began 18 scans and 40 guesses with the bonds half made, tried tops in 64 further arrangements of the spectators, and refined the lowest. DFT tried 3 of its lowest paths, and a lower one may exist. Moves between sites, of the spectators too, are taken to be faster than the step.", "known_errors": ["Against 15 barriers of small molecules on Ru, Rh, Ir and NiAl, derived from measurements (three are those of functionals that match molecular beams, one of them RPBE), the mean absolute error was 0.41 eV (46% of the mean size) in rev-vdW-DF2, 0.50 (55%) in r²SCAN+rVV10, 0.35 (39%) in optB88-vdW and 0.16 (18%) in RPBE. On average rev-vdW-DF2 put the 7 from the gas 0.56 eV (77%) too low, the 5 splittings on the surface 0.29 eV (31%) too low and the 3 recombinations 0.28 eV (22%) too high. In rev-vdW-DF2, 29 differences between them of over 0.2 eV (0.87 on average) were 58% off, and 86% had the right sign. So rev-vdW-DF2 missed our pass mark (0.2 eV and 25%, with differences under 50% off and 85% right in sign). RPBE met it. Trends between faces are barely tested. No measured case had a halogen, a precursor or a large ligand, or was on Mo or a silicide.", "That check is of clean faces. Among spectators only two values were checked, water's binding among O on Ru and CO's barrier to burning among O on Rh (with 0.44 of a layer, against the measured 0.5), and the mean absolute error was 0.18 eV (20% of the mean size) in rev-vdW-DF2, 0.33 (37%) in r²SCAN+rVV10, 0.18 (21%) in optB88-vdW and 0.27 (30%) in RPBE. These are too few for a pass.", "A lower arrangement may exist. A fragment that is no step's reactant has seldom had such a start.", "Of 161 random states and tops on covered faces, a search twice as long from another seed found one lower by over 0.1 eV for 29 (18%), by 1.12 eV at most, and only a higher one for 25. It found one for 1 of the 2 that had none.", "In 14 random cases with no spin in the narrower cells, VASP's r²SCAN+rVV10 gave the saddles' heights over their two ends within 0.008 eV of this program's on average (1.0% of their mean size), and 0.04 eV at worst."], "outcome": "The top is a saddle that was converged on DFT's forces, with a negative curvature along its mode. DFT relaxations from its two sides gave the structures before and after it. Those could stop at 0.05 eV/Å, so either may be a shelf and no true minimum.", "top_above_the_reactants_eV": {"covered": {"rev-vdW-DF2": 0.92, "r²SCAN+rVV10": 0.85, "optB88-vdW": 1.05, "RPBE": 1.28, "range": "0.43 eV, 42% of their mean size (0.20 eV without RPBE)"}, "clean": {"rev-vdW-DF2": 0.63, "r²SCAN+rVV10": 0.56, "optB88-vdW": 0.75, "RPBE": 0.9}}, "top_above_the_free_molecule_eV": {"covered": {"rev-vdW-DF2": -0.41, "r²SCAN+rVV10": -0.68, "optB88-vdW": -0.42, "RPBE": 1.34, "range": "2.02 eV, 284% of their mean size (0.27 eV without RPBE)", "signs": "differ, but only by RPBE's"}, "clean": {"rev-vdW-DF2": -0.94, "r²SCAN+rVV10": -1.27, "optB88-vdW": -0.87, "RPBE": 0.47}}, "rise_of_the_top_from_the_clean_face_eV": {"rev-vdW-DF2": 0.54, "r²SCAN+rVV10": 0.59, "optB88-vdW": 0.45, "RPBE": 0.87, "range": "0.42 eV, 69% of their mean size (0.14 eV without RPBE)", "signs": "agree"}, "rates": {"about": "By transition-state theory, at kT/h over the highest in free energy of the top and the two sides, with no tunnelling, diffusion or count of equivalent paths. Where two fragments meet, a constant is per site, and is to be multiplied by both coverages. The adsorbate's atoms vibrate harmonically on a rigid slab, with imaginary modes and those under 50 cm⁻¹ raised to that, which understates the entropy of what is loosely bound. They leave out the layer's own vibrations and the entropy of its arrangements. The products apart have no energy here, so no rise to them is counted.", "°C": [200, 300, 400], "forward": {"rev-vdW-DF2_zero_point_change_to_the_top_eV": -0.14, "rev-vdW-DF2_prefactor_over_the_top_at_300_°C_per_s": "1.4e+12", "log10_rate_constant_per_s": {"rev-vdW-DF2": [3.8, 5.3, 6.3], "r²SCAN+rVV10": [4.5, 5.9, 6.9], "optB88-vdW": [2.4, 4.1, 5.3], "RPBE": [0.0, 2.1, 3.7], "range": [4.5, 3.8, 3.2], "range_without_RPBE": [2.1, 1.8, 1.6]}}, "from_the_gas": {"about": "Of an ideal gas that is trapped at every collision, and then either leaves or takes this step, on 15 sites a nm². It assumes a free way to where the path begins, which may be a ready hole in the layer, so the real chance may be orders of magnitude lower.", "collisions_per_site_and_s_at_10_Pa": [9400.0, 8600.0, 7900.0], "log10_chance_per_collision_if_the_way_in_is_free": {"rev-vdW-DF2": [-0.7, -1.4, -1.9], "r²SCAN+rVV10": [0.0, 0.0, -0.2], "optB88-vdW": [-0.6, -1.3, -1.8], "RPBE": [-19.2, -16.7, -15.0], "range": [19.2, 16.7, 14.8], "range_without_RPBE": [0.7, 1.4, 1.7]}}}, "in_rev-vdW-DF2": {"apart": {"(CH3)3CNH2*": "N to 1 Ir", "H*": "H to 1 Ir"}, "along_the_path": {"before": {"eV_against_the_top_on_the_structures_mesh": -0.92, "parting_C10–H13_Å": 1.11, "bonded": "N to 1 Ir"}, "top": {"eV_against_the_top_on_the_structures_mesh": 0.0, "parting_C10–H13_Å": 1.49, "bonded": "C to 1 Ir; H to 1 Ir; N to 1 Ir"}, "after": {"eV_against_the_top_on_the_structures_mesh": -0.56, "parting_C10–H13_Å": 2.33, "bonded": "C to 1 Ir; H to 2 Ir; N to 1 Ir"}}, "at_the_top": {"bonds_to_the_slab_Å": {"C10–Ir(s)": [2.31], "H13–Ir(s)": [1.64], "N14–Ir(s)": [2.16]}, "own_bonds_Å": {"C1–C5": 1.52, "C5–C6": 1.54, "C5–C10": 1.53, "C5–N14": 1.5}, "bader_charge_e": 0.14, "bader_charges_e": {"C1": -0.01, "C5": 0.33, "C6": 0.01, "C10": -0.12, "N14": -0.93}, "work_function_eV": {"the_layer_alone": 3.85, "with_it": 3.45}, "wavenumbers_cm-1": "870i 93 108 118 152 215 236 241 285 338 363 401 426 531 590 646 750 775 895 904 932 978 1027 1062 1089 1120 1183 1220 1298 1345 1364 1390 1404 1420 1442 1448 1550 1967 2822 2922 2936 2953 2972 3000 3009 3023 3267 3348", "to_the_nearest_spectators_Å": ["H7–H(l) 2.24", "H3–H(l) 2.32", "C10–H(l) 2.59"], "structure_Å": "C1 0.00 0.00 3.05; H2 0.53 0.17 2.09; H3 0.68 -0.51 3.75; H4 -0.25 0.99 3.47; C5 -1.26 -0.84 2.85; C6 -1.93 -1.05 4.22; H7 -2.87 -1.61 4.11; H8 -2.15 -0.09 4.70; H9 -1.27 -1.63 4.89; C10 -0.99 -2.21 2.22; H11 -0.28 -2.75 2.87; H12 -1.91 -2.80 2.19; H13 0.17 -2.06 1.28; N14 -2.22 -0.07 1.99; H15 -2.26 0.91 2.29; H16 -3.17 -0.45 2.11; Ir(s) -0.71 -2.38 -0.07; Ir(s) -2.07 -0.02 -0.16; H(l) -4.38 -3.26 3.90; H(l) 2.32 -1.67 2.59; H(l) -0.85 -4.79 2.32"}}, "notes": ["Some of the clean face's values are from a cell of another width."], "doubts": ["The barrier to getting through the layer from the gas has no estimate here, and may be what limits this step."], "run_times": ["a search for a fragment's layers with the learned potential PET-MAD (262 atoms): 4,219 s on 16 vCPUs (AMD EPYC).", "anneals by molecular dynamics, and relaxations with a learned potential, and not DFT (198 atoms): 129 s on one shared H100.", "relaxations with a learned potential, and not DFT (198 atoms): 2 s on one shared H100.", "rev-vdW-DF2 relaxation of a slab in our DFT code, 4 runs (198 atoms): 288 to 540 s each on 16 vCPUs (AMD EPYC).", "a run of our DFT code that needed more memory, 2 runs (198 atoms): 354 to 375 s each on 16 vCPUs (AMD EPYC).", "rev-vdW-DF2 single point on a slab in our DFT code, with a search for lower electronic states, 3 runs (198 to 214 atoms): 757 to 2,236 s each on 32 vCPUs (AMD EPYC, Intel Xeon).", "a search for a fragment's poses with the learned potential PET-MAD (166 atoms): 1,036 s on 16 vCPUs (AMD EPYC).", "a search for a step's saddles with the learned potential PET-MAD, 2 runs (166 to 214 atoms): 1,853 to 3,069 s each on 16 vCPUs (AMD EPYC).", "a search for a fragment's poses among spectators with the learned potential PET-MAD (214 atoms): 1,252 s on 16 vCPUs (Intel Xeon).", "rev-vdW-DF2 search for a saddle and its ends in our DFT code, with the learned potential PET-MAD choosing the steps (214 atoms): 2,335 s on 16 vCPUs (AMD EPYC).", "r²SCAN+rVV10 single point on a slab in our DFT code, with a search for lower electronic states (198 atoms): 1,107 s on 16 vCPUs (AMD EPYC).", "optB88-vdW single point on a slab in our DFT code, with a search for lower electronic states (198 atoms): 340 s on 16 vCPUs (AMD EPYC).", "RPBE single point on a slab in our DFT code, with a search for lower electronic states (198 atoms): 311 s on 16 vCPUs (AMD EPYC).", "rev-vdW-DF2 single point on a slab in our DFT code, with a search for lower electronic states (198 atoms): 130 s on 16 vCPUs (AMD EPYC).", "r²SCAN+rVV10 single point on a slab in our DFT code, with a search for lower electronic states (214 atoms): 839 s on 32 vCPUs (Intel Xeon).", "optB88-vdW single point on a slab in our DFT code, with a search for lower electronic states (214 atoms): 350 s on 32 vCPUs (Intel Xeon).", "RPBE single point on a slab in our DFT code, with a search for lower electronic states (214 atoms): 146 s on 32 vCPUs (Intel Xeon).", "rev-vdW-DF2 force constants of an adsorbate by finite differences in our DFT code, 3 runs (214 atoms): 1,896 to 4,830 s each on 16 vCPUs (AMD EPYC, Intel Xeon)."]}